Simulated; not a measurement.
{"title": "The residual resistivity of TiSi2 (C54) with Sn on sites of Si, 2.9 for each 100 of all its sites, which is 4% of its Si sites", "composition, at.%": {"Ti": 33.3, "Si": 63.8, "Sn": 2.9}, "the perfect crystal": "TiSi2 (C54), Fddd (70)", "series": ["The residual resistivity of TiSi2 (C54) with Sn on sites of Si", "The residual resistivity of TiSi2 (C54) with defects, about 3 for each 100 of all the crystal's sites", "The residual resistivity of silicides with Sn on sites of Si, about 3 for each 100 of all the crystal's sites"], "method": "The Kubo–Greenwood formula, summed by our own script on the levels and velocities of plane-wave PAW DFT in VASP 6.6.1, in r²SCAN, PBEsol and LDA, all on structures that PBEsol relaxed at 400 eV on 2×2×2 k-points. Each method has one self-consistent run on each cell, on 8 other inequivalent k-points, at 400 eV, with a Gaussian smearing of 0.1 eV and the PBE PAW datasets Si, Ti_pv and Sn. The runs have no spin, and no moments were tried. A periodic cell conducts perfectly by itself, so each one's conductivity, as a mean over directions, was summed with an added scattering rate η of 0.1 to 0.5 eV (a Lorentzian's half width), and fitted to 1/(ρ + aη) + cη. The result is the cells' mean ρ, and the extrapolation is our own. The atoms are at rest, so it leaves out phonons, as well as grain boundaries, surfaces, spin–orbit coupling and localisation beyond the cell.", "structures found by": "Three supercells of different shapes each had 70 Ti and 140 Si sites. In each, 6 random Si atoms were replaced by Sn. Each cell was shaken and relaxed on the learned potential PET-MAD, and PBEsol then relaxed its atoms and its cell. The disorder is frozen in, and wasn't annealed. We didn't calculate whether the crystal would hold so much, or would hold it in this form, so a real film may instead have other defects, clusters or a second phase.", "our tests": "We compared about 680 of our results with about 3 defects for each 100 sites, in PBEsol, with the dilute limit by another method and program, which they needn't match exactly. In hosts with ample carriers, about 530 defects with no spin gave a median of 0.99 times that limit, with four fifths between 0.78 and 1.22 times, and all between 0.3 and 2.5. Another 70 weak scatterers, whose limit is under 5 µΩ·cm, gave 0.8 to 2.3 times, and 34 that were run with spin 0.2 to 1.9. In semimetals and other hosts with few carriers, 46 gave 0.1 to 3.3 times. That leaves out the cases that we call unresolved and ten whose guests lay in another place, and no larger amount was compared. The functionals share these errors, so their spread is no bound on them.", "lab check": "This method narrowly passed its lab check on crystals. r²SCAN (or PBEsol, for three with moments) was off by a factor of 1.32 on average, where our limit for passing is 1.35, against the measured residual resistivities of 21 crystals with 2 to 26% of vacancies or solutes. It gave 0.6 to 1.3 times the measured value, but 3.5 times for one nitride whose perfect crystal is unstable. It put in the right order all ten pairs that differ only in amount, and whose measured values differ by over 20%. None had interstitials or exchanged atoms, and none was of NiAl, TiN, Ru, Mo, Rh or Ir.", "doubts": ["The perfect crystal should give zero, but gives 1.1 µΩ·cm in r²SCAN, 1.4 µΩ·cm in PBEsol and 1.4 µΩ·cm in LDA, as the fit can take low transitions between a crystal's own bands for scattering. This value may be too high by about as much.", "Some of these results are doubtful; see the notes after them."], "the methods' range, as % of their mean": 1, "each element's rough share of the states at the Fermi level within the atoms' spheres, in r²SCAN, %": {"Ti": 81, "Si": 16, "Sn": 2}, "the first cell": {"vectors, Å": [[-4.793, -12.348, 4.272], [4.8, 4.124, 12.848], [-12.0, 8.243, 4.285]], "atoms, Å": [["Si", -3.58, -8.82, 6.41], ["Si", -14.41, -2.61, 12.81], ["Si", -2.39, -5.45, 8.57], ["Si", -3.6, -3.39, 6.42], ["Si", -3.73, -0.65, 6.51], ["Si", -2.41, -2.75, 8.59], ["Si", -2.41, 2.79, 8.57], ["Si", -1.21, 0.71, 6.43], ["Si", -1.2, 3.42, 6.45], ["Si", -0.02, 1.35, 8.59], ["Si", -4.81, -5.45, 12.83], ["Si", -3.6, -7.5, 10.7], ["Si", -3.61, -4.83, 10.7], ["Si", -2.41, -6.85, 12.82], ["Si", -2.5, -1.39, 12.95], ["Si", -1.19, -3.5, 10.71], ["Si", 0.0, -2.75, 12.85], ["Si", -0.02, 2.8, 12.85], ["Si", 1.23, 0.77, 10.76], ["Si", 1.16, 3.44, 10.72], ["Si", 2.42, 1.35, 12.89], ["Si", -2.34, -5.47, 17.01], ["Si", -1.23, -7.52, 14.94], ["Si", -1.18, -4.79, 14.94], ["Si", -4.87, -10.95, 4.14], ["Si", -4.81, -5.47, 4.29], ["Si", 1.21, -3.4, 14.98], ["Si", 1.21, -0.73, 15.02], ["Si", -2.39, -6.9, 4.28], ["Si", -1.2, -3.43, 2.18], ["Si", -1.18, -0.74, 2.06], ["Si", -11.96, 5.42, 8.6], ["Si", -4.8, -9.54, 8.54], ["Si", -6.05, 0.73, 6.43], ["Si", -6.03, 3.43, 6.46], ["Si", -4.84, 1.36, 8.56], ["Si", -9.56, -5.47, 12.82], ["Si", -3.61, 4.84, 6.44], ["Si", -8.39, -4.81, 10.68], ["Si", -2.4, 5.47, 8.56], ["Si", -7.19, -1.35, 12.83], ["Si", -6.01, -3.4, 10.69], ["Si", -6.01, -0.69, 10.71], ["Si", -4.83, -2.78, 12.85], ["Si", -4.8, 2.78, 12.84], ["Si", -3.66, 0.76, 10.69], ["Si", -3.61, 3.42, 10.71], ["Si", -2.42, 1.35, 12.84], ["Si", -2.39, 6.9, 12.84], ["Si", -1.22, 4.86, 10.71], ["Si", -6.01, -4.82, 14.95], ["Si", -0.01, 5.49, 12.85], ["Si", -4.81, -1.33, 17.12], ["Si", -3.6, -3.39, 14.96], ["Si", -3.63, -0.67, 15.01], ["Si", -2.41, -2.76, 17.13], ["Si", -7.22, -1.35, 4.28], ["Si", -1.25, 0.71, 15.0], ["Si", -1.23, 3.4, 14.99], ["Si", -4.87, -2.82, 4.28], ["Si", -4.91, 2.74, 4.38], ["Si", -3.62, 0.6, 2.14], ["Si", -2.41, 1.47, 4.28], ["Si", -7.18, -5.44, 8.56], ["Si", -5.96, -7.45, 6.42], ["Si", -5.99, -4.8, 6.42], ["Si", -4.77, -6.85, 8.57], ["Si", -4.84, -1.36, 8.59], ["Si", -8.39, 4.81, 6.44], ["Si", -13.13, -4.86, 10.65], ["Si", -7.18, 5.46, 8.56], ["Si", -11.97, -1.33, 12.83], ["Si", -10.76, -3.38, 10.65], ["Si", -10.77, -0.69, 10.69], ["Si", -9.58, -2.77, 12.81], ["Si", -9.59, 2.76, 12.84], ["Si", -8.4, 0.72, 10.7], ["Si", -8.39, 3.39, 10.71], ["Si", -7.19, 1.35, 12.84], ["Si", -7.19, 6.8, 12.84], ["Si", -5.99, 4.82, 10.71], ["Si", -5.94, 7.49, 10.68], ["Si", -4.79, 5.45, 12.85], ["Si", -9.51, -1.27, 17.1], ["Si", -8.39, -3.39, 14.96], ["Si", -8.36, -0.68, 14.96], ["Si", -7.21, -2.76, 17.1], ["Si", -7.19, 2.79, 17.12], ["Si", -5.99, 0.73, 14.97], ["Si", -5.99, 3.41, 14.98], ["Si", -4.8, 1.36, 17.12], ["Si", -9.6, 2.77, 4.29], ["Si", -3.61, 4.83, 14.99], ["Si", -3.57, 7.5, 15.0], ["Si", -7.24, 1.33, 4.3], ["Si", -11.95, -5.46, 8.53], ["Si", -10.84, -7.46, 6.39], ["Si", -10.79, -4.8, 6.4], ["Si", -9.58, -6.89, 8.54], ["Si", -9.59, -1.34, 8.55], ["Si", -8.4, -3.37, 6.41], ["Si", -8.41, -0.7, 6.42], ["Si", -7.2, -2.76, 8.55], ["Si", -7.21, 2.76, 8.58], ["Si", -13.17, 0.73, 10.7], ["Si", -1.18, -4.84, 6.44], ["Si", -11.99, 1.37, 12.85], ["Si", 0.07, -1.4, 8.52], ["Si", -10.77, 4.8, 10.72], ["Si", -10.83, 7.48, 10.71], ["Si", -9.58, 5.44, 12.86], ["Si", 2.35, 2.81, 8.58], ["Si", -13.18, -0.6, 14.99], ["Si", 0.02, -5.44, 12.82], ["Si", -10.77, 0.75, 14.97], ["Si", -10.77, 3.42, 14.98], ["Si", -9.57, 1.38, 17.11], ["Si", -9.59, 6.9, 17.15], ["Si", -8.37, 4.83, 14.99], ["Si", -8.37, 7.55, 15.02], ["Si", -7.19, 5.48, 17.14], ["Si", -7.15, 10.99, 17.12], ["Si", -5.86, 8.86, 15.12], ["Si", -10.78, -0.67, 19.23], ["Si", -9.55, 5.48, 4.32], ["Si", -14.39, -1.35, 8.54], ["Si", -8.36, 0.75, 19.22], ["Si", -13.18, -0.7, 6.41], ["Si", -11.98, -2.77, 8.53], ["Si", -11.99, 2.76, 8.57], ["Si", -10.79, 0.72, 6.43], ["Si", -10.79, 3.39, 6.44], ["Si", -9.6, 1.35, 8.57], ["Si", -9.58, 6.89, 8.55], ["Ti", -1.19, -6.17, 10.7], ["Ti", -2.39, -8.19, 8.56], ["Ti", -1.22, 2.14, 10.71], ["Ti", -2.45, 0.04, 8.52], ["Ti", -3.61, -6.15, 14.96], ["Ti", -0.01, 4.13, 8.57], ["Ti", -1.2, -2.05, 15.0], ["Ti", -2.41, -4.11, 12.83], ["Ti", -3.66, -2.11, 2.08], ["Ti", 0.04, 0.04, 12.95], ["Ti", -5.99, -10.28, 6.37], ["Ti", 2.39, 4.12, 12.83], ["Ti", -3.59, -6.14, 6.42], ["Ti", -4.8, -8.22, 4.26], ["Ti", -1.17, -2.1, 6.5], ["Ti", -2.4, -4.19, 4.31], ["Ti", 1.15, 2.09, 6.42], ["Ti", 0.01, 0.02, 4.33], ["Ti", -3.6, 6.18, 10.7], ["Ti", -4.8, 4.12, 8.57], ["Ti", -6.0, -2.05, 14.98], ["Ti", -7.2, -4.11, 12.82], ["Ti", -3.61, 2.07, 14.98], ["Ti", -4.81, 0.01, 12.84], ["Ti", -1.25, 6.15, 15.01], ["Ti", -2.41, 4.13, 12.84], ["Ti", -8.39, -6.09, 6.41], ["Ti", -4.84, -4.07, 17.04], ["Ti", -6.01, -2.05, 6.43], ["Ti", -7.21, -4.12, 4.29], ["Ti", -3.61, 2.07, 6.44], ["Ti", -4.87, 0.03, 4.29], ["Ti", -6.0, -6.17, 10.69], ["Ti", -7.15, -8.17, 8.63], ["Ti", -3.65, -2.08, 10.73], ["Ti", -4.8, -4.1, 8.56], ["Ti", -10.71, -1.99, 14.92], ["Ti", -11.93, -4.14, 12.74], ["Ti", -8.38, 2.08, 14.98], ["Ti", -9.59, 0.0, 12.84], ["Ti", -5.99, 6.17, 15.0], ["Ti", -7.19, 4.1, 12.84], ["Ti", -8.39, -2.03, 19.26], ["Ti", -4.75, 8.2, 12.86], ["Ti", -10.79, -2.04, 6.41], ["Ti", -7.18, 0.03, 17.1], ["Ti", -8.41, 2.06, 6.44], ["Ti", -4.81, 4.13, 17.13], ["Ti", -5.99, 6.18, 6.42], ["Ti", -7.2, 4.12, 4.29], ["Ti", -8.39, -2.04, 10.69], ["Ti", -9.58, -4.11, 8.53], ["Ti", -6.01, 2.07, 10.71], ["Ti", -7.21, 0.0, 8.57], ["Ti", 1.26, -2.08, 10.71], ["Ti", -11.99, 4.12, 12.85], ["Ti", -8.46, 10.35, 15.08], ["Ti", -9.66, 8.2, 12.93], ["Ti", -10.78, 2.08, 19.23], ["Ti", -11.99, 0.11, 17.11], ["Ti", -13.19, 2.06, 6.43], ["Ti", -9.59, 4.14, 17.13], ["Ti", -10.8, 6.1, 6.43], ["Ti", -7.19, 8.24, 17.17], ["Ti", -13.13, -2.01, 10.68], ["Ti", -14.32, -4.14, 8.45], ["Ti", -10.79, 2.06, 10.71], ["Ti", -11.99, 0.0, 8.56], ["Ti", -8.39, 6.09, 10.7], ["Ti", -9.59, 4.11, 8.57], ["Sn", -15.57, -3.42, 10.63], ["Sn", -1.21, -0.69, 10.74], ["Sn", -2.43, -1.36, 4.3], ["Sn", -8.42, -8.92, 6.42], ["Sn", -8.43, 8.9, 10.66], ["Sn", -7.12, 9.64, 12.95]]}, "notes_on_the_results": {"doubts": ["In r²SCAN, PBEsol and LDA a higher range of η moves the value by over 20%."]}, "run_times": ["relaxations with the learned potential PET-MAD, and not DFT, 4 runs (210 atoms): 32 to 38 s each on 4 vCPUs (AMD EPYC, Intel Xeon).", "PBEsol relaxation, in VASP, 4 runs (210 atoms): 601 to 1,720 s each on 32 vCPUs (AMD EPYC, Intel Xeon).", "r²SCAN single point with optical matrix elements, in VASP, 6 runs (210 atoms): 2,618 to 6,965 s each on 32 vCPUs (AMD EPYC, Intel Xeon).", "PBEsol single point with optical matrix elements, in VASP, 6 runs (210 atoms): 1,251 to 2,402 s each on 32 vCPUs (AMD EPYC, Intel Xeon).", "LDA single point with optical matrix elements, in VASP, 6 runs (210 atoms): 875 to 2,218 s each on 32 vCPUs (AMD EPYC, Intel Xeon)."]}